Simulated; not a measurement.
{"formula": "MgAg6Sn2", "space_group": "P4_2/mnm", "property": "optical response and colour of a metal", "method": {"name": "r²SCAN", "program": "dft", "known_error": "In our tests on 21 metals, its reflectance near 633 nm missed the measured one by 4 percentage points in the median, but by 19 to 28 in copper, TiN and AuAl₂, and in an earlier test by 38 in VN."}, "notes": ["The spectrum is that of independent particles, without local fields or spin–orbit coupling. The free electrons' damping isn't calculated, but taken as 0.1 eV. The transitions between bands are smeared by 0.1 eV, and their lifetimes, which would smooth peaks and dips, are left out.", "A reflectance is a flat surface's at normal incidence, and the colour is that of its mirror reflection in daylight. They and ε are means over polarisations. The film is free-standing and has that mean ε, and the sunlight is AM1.5G. The sphere is far smaller than the wavelength, and a value for a range is a mean over photon energy.", "r²SCAN puts the filled d bands of Ag too high, so any transitions from them begin too low, in a true metal by some tenths of an eV.", "The lowest plasmon is taken as the first energy at which ε₁ rises through zero with an ε₂ under 2, or under 5 if that zero is sharp. The strongest peak of energy loss can lie far higher. Over 8 eV ε₁ often grazes zero, so the plasmon can be many eV wide, and another zero could have counted. Its energy hasn't been tested against measurement.", "The remaining notes are on the crystal's structure and ground state.", "r²SCAN puts grey tin, the reference for Sn, about 0.1 eV per atom too far below white tin, the metal (against the real difference in Mehl et al., arXiv:2010.07168). So a metal's formation energy can be about 0.1 eV too high for each Sn atom, as our fit to measured intermetallics also finds, with a wide scatter. That changes its energy above the hull only where elemental Sn is a competing phase."], "values": {"unscreened_plasma_energy_of_free_electrons_eV": 5.6, "least_unscreened_plasma_energy_over_polarisations_eV": 5.51, "polarisation_of_plasmon_and_onset": "none, as they are those of the mean ε", "lowest_plasmon_eV": 9.43, "interband_onset_eV": null, "reflectance_percent": {"450 nm": 66, "550 nm": 68, "633 nm": 71, "650 nm": 71}, "permittivity_at_633_nm": {"ε1": -15, "ε2": 19}, "interband_ε2": {"0.5 eV": 102, "0.75 eV": 66, "1 eV": 48, "1.25 eV": 32, "1.5 eV": 28, "2 eV": 18, "3 eV": 9.6, "5 eV": 3.5}, "plasmonic_quality_−ε1/ε2_at_633_nm": 0.78, "colour_CIELAB": {"L*": 86, "a*": 2, "b*": 2, "C*": 3}, "sunlight_absorbed_by_an_opaque_piece_percent": 27, "daylight_through_a_10_nm_film_percent": 23, "width_of_hyperbolic_range_eV": 0.0, "absorption_of_a_small_sphere_in_water_um2_per_um3": {"400 to 700 nm": 15, "700 to 1350 nm": 3.4}, "mean_interband_ε2_from_800_to_2500_nm": 51}, "structure": {"cell": {"a": 8.924, "c": 4.266}, "sites": [["Mg", "2a", 0, 0, 0], ["Ag", "4f", 0.3351, 0.3351, 0], ["Ag", "8i", -0.0001, 0.3354, 0], ["Sn", "4g", 0.3286, 0.6714, 0]], "relaxed_in": "r²SCAN", "starting_structure": "a calculated one from the Alexandria database"}, "ground_state": {"method": "r²SCAN", "program": "dft", "energy_above_hull_meV_per_atom": 45, "magnetic_order": "none"}, "notes_on_the_results": {"notes": ["The free electrons' plasma energy is 5.60 eV (5.5 across c and 5.8 along c). With the transitions between bands, the lowest plasmon lies at 9.43 eV, where the mean ε₁ rises through zero and ε₂, with the free electrons' part, is 1.6.", "The mean ε₂ of the transitions between bands is already over 1 at 0.3 eV, the lowest energy that is looked at, so no onset is given. A clear window, in which it stays under 1 just above the plasmon, is looked for only where the plasmon lies under 5 eV.", "At 633 nm, depending on the polarisation, it reflects 72% across c and 69% along c, a contrast of 3 points.", "The absorption of a small sphere of it in water has no strong, clear peak between 0.5 and 5 eV, but rises to 140 μm² per μm³ by 5 eV. The sphere's plasmon needs ε₁ near −3.5 and a small ε₂."]}, "run_times": {"this_property": ["r²SCAN single point with independent-particle optics (18 atoms, 180 k-points, 45-point k-mesh for the optics, 253 bands, k·p interpolation between the k-points): 90 s on 4 vCPUs (AMD EPYC)."]}}